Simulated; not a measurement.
{"formula": "SrBe3O4", "space_group": "P-62c", "property": "point defect", "of": {"defect": "C on O's site", "site": ["O", "2d", "2/3", "1/3", 0.25]}, "method": {"name": "r²SCAN supercell at one k-point, searched from several starting structures in PBEsol, relaxed in VASP, given its energies by single points in our DFT code, corrected for its size, and set against HSE06's band edges", "program": "VASP 6.6.1 for the supercells' structures, with our DFT code for their energies, our DFT code for the band edges and the permittivity, and pydefect 0.10.1 for the correction", "known_error": "Twenty-four acceptors' levels were 0.26 eV from measured ones on average, and mostly too deep; formation energies were 0.5 eV off for Schottky and Frenkel pairs, nearly all in halides, and a like calculation of neutral oxygen vacancies was 0.8 eV off. All those tests but the oxygen vacancies' had VASP's energies for the supercells, and not our DFT code's. The cells weren't relaxed again in our DFT code, which would usually change the energies only slightly."}, "notes": ["The remaining notes are on the crystal's structure and ground state.", "The gap in r²SCAN is typically 20 to 30% too narrow, by our tests."], "caution": "Some of these results are doubtful; see the notes after them.", "structure": {"cell": {"a": 4.587, "c": 8.917}, "sites": [["Sr", "2c", "1/3", "2/3", 0.25], ["Be", "2a", 0, 0, 0], ["Be", "4f", "1/3", "2/3", 0.5711], ["O", "2d", "2/3", "1/3", 0.25], ["O", "6g", 0.3344, 0, 0]], "relaxed_in": "r²SCAN", "starting_structure": "a measured one from the Crystallography Open Database"}, "values": {"host_band_gap_eV": 5.72, "stable_charges": [4, 3, 2, 1, 0, -1, -2], "further_charges_may_be_stable": true, "transition_levels": [{"charges": "+4/+3", "above_valence_band_eV": 1.05, "below_conduction_band_eV": 4.67}, {"charges": "+3/+2", "above_valence_band_eV": 1.65, "below_conduction_band_eV": 4.08}, {"charges": "+2/+1", "above_valence_band_eV": 1.93, "below_conduction_band_eV": 3.79}, {"charges": "+1/0", "above_valence_band_eV": 2.14, "below_conduction_band_eV": 3.58}, {"charges": "0/-1", "above_valence_band_eV": 3.94, "below_conduction_band_eV": 1.79}, {"charges": "-1/-2", "above_valence_band_eV": 4.97, "below_conduction_band_eV": 0.75}], "formation_energy_with_fermi_level_at_valence_band_top_eV": {"+4": -3.35, "+3": -2.3, "+2": null, "+1": null, "0": 3.42, "-1": 7.36, "-2": 12.32}, "formation_energy_with_fermi_level_in_mid_gap_eV": 3.42, "growth_for_these_energies": {"favours_the_defect": "most", "chemical_potentials_from_elements_at_0_K_eV": {"C": -0.03, "O": -5.57}, "in_equilibrium_with": ["solid Be₂C from the Materials Project", "solid Sr₂C₃ from our own calculations", "solid SrC₆ from the Materials Project"]}, "unpaired_electrons": {"+4": 0, "+3": 1, "+2": null, "+1": null, "0": 2, "-1": 1, "-2": 0}}, "ground_state": {"method": "r²SCAN", "program": "our DFT code", "energy_above_hull_meV_per_atom": 0, "magnetic_order": "none"}, "notes_on_the_results": {"notes": ["Charges from +4 to −2 were calculated, in a supercell of 112 atoms whose images lie 10.0 Å apart. There, at one mean-value k-point, away from Γ, VASP relaxed 24 defect structures with PBEsol, and then, with r²SCAN, the best at each charge that the defect held. A relaxation stops, often at its first step in the second functional, once it is predicted to gain under 4 meV more in the first or 8 meV in the second, and that gain is counted. One that runs out of steps may have up to 50 meV left. The size correction (after Kumagai and Oba) uses a static permittivity of 8.0 to 8.8 by axis. Of two sites it is on the one that is lowest at a charge of −2, by 0.78 eV in PBEsol. Its other charges were started only there, and on another site its levels may differ.", "Aligned by the mean electrostatic potential, HSE06's valence-band top lies 0.81 eV below r²SCAN's, and its conduction-band bottom 0.27 eV above r²SCAN's, whose gap is 4.65 eV with the supercell's settings. Unless it is said below, a deep level stays put while those edges move, so its depth changes by that edge's shift.", "The formation energies and levels are from single points in our DFT code with r²SCAN, at the same k-point, on the structures that VASP relaxed: the perfect cell's and the defect's at charges of +4, +3, +2, +1, 0, −1 and −2. The elements' energies are our DFT code's too, as the chemical potentials are. The structures, the spins, the orbitals that decide which states count and the relaxation that follows a capture are VASP's. So are r²SCAN's own gap and band edges above.", "At a charge of −2, it has 2 Be at 1.69 Å and 1 Sr at 2.54 Å, where O had 2 Be at 1.59 Å and 1 Sr at 2.65 Å. At a charge of −1, with one unpaired electron and 66% of the atoms' spin on one C, it has 2 Be at 1.72 Å and 1 Sr at 2.54 Å, where O had 2 Be at 1.59 Å and 1 Sr at 2.65 Å. At a charge of 0, with two unpaired electrons and 69% of the atoms' spin on one C, it has 2 Be at 1.75 Å, where O had 2 Be at 1.59 Å. At a charge of +1, with one unpaired electron and 63% of the atoms' spin on one C, it has 1 O at 1.51 Å and 2 Be at 1.69 to 1.82 Å, where O had 2 Be at 1.59 Å, and lies 0.3 Å off the site, and one O atom has moved 1.1 Å towards the defect's site. At a charge of +2, it has 1 O at 1.33 Å and 1 Be at 1.74 Å, where O had 2 Be at 1.59 Å (of which 1 Be is now 1.87 Å away), and lies 0.4 Å off the site, and one O atom has moved 1.6 Å off its site.", "The spin isn't settled, since with three unpaired electrons the charge of +1 lies only about 0.06 eV higher than with one.", "O₂ is taken as no richer than at 1000 K and 1 bar, and all else is at 0 K. With the Fermi level near enough to the valence-band top its energy is below zero, so it would form until it had pushed the Fermi level back.", "The size correction reaches 3.5 eV, so the energy at a charge of +4 and +3 is less sure. The charge +1 came out stable by no more than this method's error, so it may not be stable at all. Its structure at a charge of +4 and +3 isn't described here, and may differ by bonds that are broken or made. No charge more positive than +4 was calculated, though it may reach one, so a level may be missing, and the formation energy too high. Each charge's spin was chosen at a k-point that splits degenerate levels, and in PBEsol unless another came close there, so a higher one may be the true one. Only the nearest neighbours are listed, so longer bonds may be left out. HSE06 often makes so wide a gap too narrow, by a few tenths of an eV or, in the widest, by over 2 eV, so levels may lie further from one edge or both than is given, and one just inside the true gap may be missed. The edges' error also passes into the formation energies of charged states, and of those with a shallow or localised carrier.", "With two or more holes, this defect may have a lower structure than the search found, since the atoms around it can then bond or move in more ways than were tried. So the values that this is likeliest to change aren't given, and the others are for the structures that were found."]}, "run_times": {"this_property": ["Our DFT code, r²SCAN single point, 9 runs: from 10 s (16 atoms, 75 k-points) to 2.1 min (112 atoms, 1 k-point, spin-polarised) on 4 vCPUs, summing to 12 min.", "Our DFT code, HSE06 single point with band energies (16 atoms, 48 k-points, bands at 1 k-point): 12 s on 16 vCPUs (AMD EPYC).", "Our DFT code, r²SCAN single point with band energies (16 atoms, 196 k-points, bands at 4 k-points): 14 s on 4 vCPUs (Intel Xeon).", "Our DFT code, r²SCAN DFPT Γ-point phonons, permittivity and Born charges with their ground state (16 atoms, 75 k-points, further k-points of its own for the field's response): 21 s on 16 vCPUs (AMD EPYC).", "pydefect, finite-size charge corrections, 27 runs: 2 to 4 s each on 4 vCPUs (AMD EPYC), summing to 78 s.", "Its runs, timed or not, include those on the perfect crystal, and any on an element, but not those behind its hull of competing phases."]}}